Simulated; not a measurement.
{"formula": "Cu3MgNi4O12", "space_group": "Im-3", "property": "band gap", "method": {"name": "HSE06, without phonons or spin–orbit coupling", "program": "dft", "known_error": "In our tests HSE06 and r²SCAN disagreed on which magnets are half-metals, as on Co₂MnSi and Co₂FeSi, and we have no test of one spin's gap against measurement."}, "notes": ["HSE06 exaggerates a metal's splitting of the spins, and can make a half-metal of one that really has no such gap, or no moments.", "The calculation keeps the crystal's symmetry, so it could miss a gap that needs orbitals or charges to order, or atoms to pair.", "The remaining notes are on the crystal's structure and ground state.", "r²SCAN binds monovalent Cu in oxides too weakly against divalent Cu and the metal, by about 0.1 eV for each Cu atom in our test against measurement. So it makes Cu₂O unstable against CuO and Cu, though the real one is stable.", "r²SCAN+U can choose the wrong magnetic order, or give one to a crystal that really has none."], "caution": "The crystal's structure or ground state is in some doubt; see the notes after the results.", "values": {"band_gap_eV": 0.0, "gap_of_one_spin_eV": 2.53, "sizes_of_the_largest_moments_within_atomic_spheres_μB": {"Ni": 0.97, "O": 0.1}}, "structure": {"cell": {"a": 7.116}, "sites": [["Cu", "6b", 0, 0.5, 0.5], ["Mg", "2a", 0, 0, 0], ["Ni", "8c", 0.25, 0.25, 0.25], ["O", "24g", 0, 0.1714, 0.3067]], "relaxed_in": "r²SCAN+U (U = 2.4 eV on Ni)", "starting_structure": "a calculated one from the Alexandria database"}, "ground_state": {"method": "r²SCAN+U", "program": "dft", "energy_above_hull_meV_per_atom": 92, "band_gap_eV": 0.0, "magnetic_order": "ferromagnetic"}, "notes_on_the_results": {"notes": ["It is a half-metal in HSE06: the minority spin has a gap of 2.53 eV, with the Fermi level about 1.2 eV above the gap's lower edge.", "In r²SCAN+U it is a half-metal too.", "The remaining notes are on the crystal's structure and ground state.", "The crystal comes out as a metal with its U, which suits insulators: a U favours moments, and an order of charges or orbitals that would open a gap can be missed."]}, "run_times": {"this_property": ["HSE06 single point with band energies, 2 runs (20 atoms, 5×5×5 k-mesh, bands at 5 k-points, spin-polarised): 94 s to 1.7 min each on 16 vCPUs (Intel Xeon).", "PBEsol+U single point, 6 runs (20 atoms, 3×3×3 k-mesh, spin-polarised): 7 to 50 s each on 4 vCPUs (Intel Xeon), summing to 2.9 min.", "PBEsol+U search for the lowest filling of the orbitals (20 atoms, 3×3×3 k-mesh, spin-polarised, light settings): 2.1 min on 4 vCPUs (Intel Xeon).", "Together these used 73 vCPU-minutes."]}}